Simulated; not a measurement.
{"material": "amorphous SiO₂/largely crystalline HfO₂ with an oxide layer of 50% La and 50% Sr", "family": "dipole layers between amorphous silica and largely crystalline hafnia", "design": {"dopant": "La", "codopant": "Sr", "share": 50}, "added_cations_1e14_per_cm2": {"La": 3.63, "Sr": 3.63}, "method": "Learned potentials made this structure. NEP89 quenched the two films, and PET-MAD relaxed them, and then, with every mass set to 25 u, melted the middle of the stack at 5000 K, held it at 3200 K for 4.5 ps, cooled it to 1400 K in 9 ps and then to 100 K, and relaxed it. r²SCAN at 500 eV (PAW, Γ point, dipole correction) then relaxed it for up to 12 steps, towards 0.12 eV/Å. Atoms tagged 0 stayed where the potentials put them, and those tagged 2 moved as one body. The undoped stacks' and crystalline oxides' values were calculated beforehand in the DFT code, with the same PAW files. A threshold shift is the vacuum step of a blank, which is the same stack with a layer of HfO₂, less this stack's.", "check_against_measurements": "This method missed its check: for six elements, differences between mean shifts were 0.32 V off, where 0.25 was allowed and predicting no change gives 0.44. That supports a large change's direction, and not its size. The other quantities are unchecked. Measured with Sr alone, in other stacks: the most negative of five caps of unknown dose (Kirsch et al., Applied Physics Letters, 2008), whose shifts were 0.25 to 0.6 V in size (Sivasubramani et al., VLSI Symposium 2007).", "limits": "There is no silicon channel, gate metal or fixed charge, and the layer was put at the interface by hand. The potentials have no explicit long-range electrostatics. PET-MAD's energies favour large dipoles more than r²SCAN's do, so it probably exaggerates differences between layers. The slab's free faces can set its gap. The melt's height is fixed by an assumed volume for each oxide, which the added thickness mostly repeats.", "note": "This is one small glass. Its step scatters from glass to glass by 0.6 to 1.2 V, depending on the layer, so only the mean of many is a prediction. A state's shares are as the DFT code divides it among the atoms, and another division would give other shares.", "zero_of_the_shifts": "The blank only adds HfO₂ to HfO₂, which should shift nothing, yet its vacuum step lies 0.26 ± 0.05 V from that of the stack with no layer, for an unknown cause. So the zero of these shifts is unsure by about that much, and those from the blank were mostly more negative than the measured ones.", "threshold_shift_of_all_cells_V": {"mean": -0.976, "standard_error": 0.083, "cells": 127, "mean_from_the_stack_with_no_layer": -0.716}, "r2SCAN": {"vacuum_step_hafnia_less_silica_eV": 0.378, "slab_gap_eV": 3.539, "highest_filled_state_shares": {"O": 0.94, "Si": 0.0, "Hf": 0.03, "La": 0.03, "Sr": 0.0}, "lowest_empty_state_shares": {"O": 0.67, "Si": 0.24, "Hf": 0.0, "La": 0.05, "Sr": 0.03}, "threshold_shift_V": -1.111, "largest_force_left_eV_per_angstrom": 0.104, "dopants": {"La": {"effective_coordination_number": 5.41, "oxygen_bond_angstrom": 2.429, "share_of_its_oxygens_on_Si": 0.42, "share_of_its_oxygens_on_Hf": 0.58}, "Sr": {"effective_coordination_number": 4.96, "oxygen_bond_angstrom": 2.531, "share_of_its_oxygens_on_Si": 0.35, "share_of_its_oxygens_on_Hf": 0.65}}, "Si_O_Si_bridges": 44, "oxygens_on_one_Si": 8, "O_O_bonds": 0}, "structure_from_the_learned_potentials": {"cell_angstrom": [10.5, 10.5, 29.0], "elements": "O O Si O O O O O O O Si O O O Si Si O O Si Si O O Si Si O O Si O Si Si O Si Si Si Si Si O Si Si O Si O Si O O O O O Si O O O O O O Si O O O O O O O Si O O Si O O O O O O Hf Hf Hf O O O Hf O O O O O Hf O O O Hf Hf Hf O O O Hf O O O O O Hf O O O O O O O Hf O O O O Hf O Hf O O Hf Hf O O O Hf O O O O O Hf O Hf Hf Hf Hf O Hf O O O Hf O Hf La O O O La O O La O O O O Sr Sr O Sr La Sr", "tags": "101000101101001011110110100000111000111111111010111100001000001000010111221122212111221111121222212112122121221211111212211122222221111211122221111111111111111111", "positions_angstrom": [[8.546, 8.554, 10.089], [10.096, 2.97, 6.102], [1.404, 9.138, 12.518], [10.276, 7.886, 8.226], [8.275, 9.634, 7.582], [0.673, 5.413, 7.344], [7.892, 3.672, 10.394], [6.567, 9.819, 5.437], [1.217, 6.308, 9.794], [0.01, 8.302, 12.097], [7.968, 6.648, 6.451], [4.382, 3.701, 13.404], [10.433, 0.871, 7.647], [6.603, 4.826, 8.443], [6.478, 7.034, 12.201], [10.237, 1.318, 6.092], [6.015, 1.802, 12.556], [0.596, 2.986, 13.488], [10.466, 0.496, 10.944], [2.28, 5.454, 10.678], [8.426, 7.992, 5.596], [3.7, 2.169, 11.283], [4.932, 2.942, 12.106], [3.906, 7.888, 8.001], [3.61, 6.361, 10.932], [9.047, 0.356, 5.468], [1.273, 0.52, 8.478], [5.052, 3.951, 6.622], [8.095, 9.594, 5.969], [8.754, 8.41, 8.534], [5.446, 3.926, 10.887], [3.921, 7.951, 10.958], [3.211, 2.62, 9.805], [2.573, 0.771, 5.938], [4.541, 2.48, 7.073], [5.128, 10.182, 6.102], [2.655, 8.714, 11.592], [0.416, 4.408, 12.723], [9.01, 8.734, 11.603], [7.9, 7.926, 12.455], [6.652, 4.667, 10.101], [5.282, 8.1, 11.823], [6.467, 1.263, 14.068], [2.647, 4.137, 9.836], [1.864, 5.105, 12.224], [2.347, 10.496, 7.374], [7.547, 2.386, 14.662], [4.578, 6.407, 7.852], [9.45, 3.44, 10.12], [10.218, 4.344, 11.218], [6.801, 6.098, 10.897], [9.947, 1.941, 10.536], [7.896, 7.128, 8.02], [5.435, 1.147, 6.784], [3.135, 2.264, 6.276], [9.962, 4.317, 7.065], [9.109, 10.374, 11.689], [4.354, 2.448, 8.679], [2.32, 7.533, 7.763], [6.473, 6.124, 6.094], [8.878, 5.3, 6.341], [1.109, 0.936, 5.257], [4.129, 8.517, 9.469], [0.96, 6.769, 8.238], [9.624, 3.639, 8.511], [4.681, 8.892, 6.988], [5.628, 5.337, 7.245], [1.952, 1.716, 9.321], [3.78, 10.468, 5.178], [1.018, 0.249, 12.19], [10.298, 5.448, 13.76], [0.594, 10.147, 9.705], [5.75, 5.751, 21.811], [7.005, 2.249, 23.392], [8.493, 4.081, 18.707], [5.781, 2.428, 19.613], [8.473, 5.753, 21.998], [5.751, 2.25, 21.81], [5.713, 0.5, 23.767], [3.206, 7.415, 18.267], [5.711, 7.506, 23.767], [1.982, 2.221, 17.952], [4.488, 2.328, 18.015], [7.295, 9.583, 18.556], [0.458, 4.002, 23.759], [9.589, 7.502, 22.285], [4.495, 9.2, 18.142], [9.797, 7.534, 20.182], [2.81, 4.179, 16.076], [3.18, 0.526, 18.181], [1.344, 8.994, 16.044], [7.007, 9.248, 23.392], [4.912, 0.548, 20.034], [3.225, 2.252, 22.007], [5.754, 9.246, 21.809], [9.588, 4.001, 22.284], [0.459, 0.501, 23.76], [9.908, 8.985, 18.04], [8.475, 9.25, 21.998], [4.507, 3.966, 20.053], [10.426, 0.0, 15.586], [4.337, 7.504, 22.297], [7.019, 7.384, 19.778], [8.155, 7.5, 23.815], [2.9, 4.002, 23.819], [4.518, 7.431, 20.083], [5.712, 4.004, 23.767], [1.804, 4.024, 19.766], [8.152, 4.002, 23.811], [1.75, 9.25, 23.392], [9.826, 4.021, 20.232], [0.458, 7.501, 23.76], [4.439, 5.691, 18.085], [3.15, 7.674, 16.19], [5.842, 5.704, 19.638], [9.936, 2.786, 17.996], [0.68, 2.253, 19.603], [0.501, 5.746, 21.803], [7.058, 4.002, 20.154], [1.751, 5.749, 23.391], [7.007, 5.752, 23.392], [1.838, 7.492, 19.858], [1.912, 0.484, 19.779], [9.668, 5.799, 18.248], [9.588, 0.502, 22.286], [3.223, 9.254, 22.006], [2.899, 0.502, 23.822], [3.224, 5.753, 22.005], [0.498, 2.249, 21.805], [8.154, 0.5, 23.814], [4.339, 0.502, 22.298], [9.88, 0.553, 20.042], [8.395, 7.669, 18.302], [0.603, 9.246, 19.665], [5.794, 9.118, 19.695], [4.34, 4.004, 22.295], [1.927, 9.161, 18.038], [3.116, 4.0, 18.172], [7.176, 2.555, 18.025], [0.5, 9.247, 21.804], [8.471, 2.251, 21.998], [1.752, 2.251, 23.391], [2.897, 7.502, 23.82], [0.651, 5.836, 19.709], [0.375, 4.933, 16.226], [7.062, 5.409, 18.024], [8.495, 4.756, 15.876], [0.199, 7.308, 15.828], [8.633, 6.948, 14.752], [2.857, 0.112, 16.243], [7.368, 10.419, 14.07], [6.507, 3.906, 16.108], [1.819, 8.962, 14.018], [1.839, 5.779, 17.977], [5.207, 1.156, 15.051], [7.552, 7.802, 16.49], [8.83, 0.61, 17.612], [5.288, 9.255, 15.847], [6.19, 6.396, 13.64], [3.518, 5.86, 14.274], [9.503, 1.163, 14.014], [2.923, 2.061, 14.812]]}, "structure_after_r2SCAN": {"cell_angstrom": [10.5, 10.5, 29.0], "elements": "O O Si O O O O O O O Si O O O Si Si O O Si Si O O Si Si O O Si O Si Si O Si Si Si Si Si O Si Si O Si O Si O O O O O Si O O O O O O Si O O O O O O O Si O O Si O O O O O O Hf Hf Hf O O O Hf O O O O O Hf O O O Hf Hf Hf O O O Hf O O O O O Hf O O O O O O O Hf O O O O Hf O Hf O O Hf Hf O O O Hf O O O O O Hf O Hf Hf Hf Hf O Hf O O O Hf O Hf La O O O La O O La O O O O Sr Sr O Sr La Sr", "tags": "101000101101001011110110100000111000111111111010111100001000001000010111221122212111221111121222212112122121221211111212211122222221111211122221111111111111111111", "positions_angstrom": [[8.52, 8.519, 10.08], [10.096, 2.97, 6.102], [1.374, 9.199, 12.453], [10.276, 7.886, 8.226], [8.275, 9.634, 7.582], [0.673, 5.413, 7.344], [7.866, 3.711, 10.406], [6.567, 9.819, 5.437], [1.193, 6.336, 9.79], [0.005, 8.347, 12.023], [7.968, 6.648, 6.451], [4.403, 3.796, 13.378], [10.433, 0.871, 7.647], [6.603, 4.826, 8.443], [6.434, 7.095, 12.148], [10.237, 1.318, 6.092], [6.0, 1.893, 12.378], [0.565, 3.101, 13.426], [10.416, 0.494, 10.887], [2.269, 5.498, 10.665], [8.426, 7.992, 5.596], [3.632, 2.253, 11.283], [4.89, 3.036, 12.058], [3.906, 7.888, 8.001], [3.586, 6.426, 10.899], [9.047, 0.356, 5.468], [1.273, 0.52, 8.478], [5.052, 3.951, 6.622], [8.095, 9.594, 5.969], [8.754, 8.41, 8.534], [5.377, 4.006, 10.82], [3.897, 8.018, 10.927], [3.184, 2.663, 9.786], [2.573, 0.771, 5.938], [4.541, 2.48, 7.073], [5.128, 10.182, 6.102], [2.629, 8.8, 11.512], [0.349, 4.508, 12.657], [8.983, 8.729, 11.593], [7.874, 7.922, 12.441], [6.631, 4.709, 10.096], [5.268, 8.188, 11.762], [6.401, 1.303, 13.876], [2.634, 4.188, 9.8], [1.818, 5.191, 12.204], [2.347, 10.496, 7.374], [7.481, 2.397, 14.509], [4.578, 6.407, 7.852], [9.416, 3.451, 10.106], [10.221, 4.377, 11.136], [6.774, 6.156, 10.848], [9.892, 1.948, 10.516], [7.896, 7.128, 8.02], [5.435, 1.147, 6.784], [3.135, 2.264, 6.276], [9.962, 4.317, 7.065], [9.057, 10.371, 11.601], [4.354, 2.448, 8.679], [2.32, 7.533, 7.763], [6.473, 6.124, 6.094], [8.878, 5.3, 6.341], [1.109, 0.936, 5.257], [4.134, 8.562, 9.435], [0.96, 6.769, 8.238], [9.624, 3.639, 8.511], [4.681, 8.892, 6.988], [5.628, 5.337, 7.245], [1.935, 1.744, 9.293], [3.78, 10.468, 5.178], [0.98, 0.303, 12.118], [10.103, 5.512, 13.627], [0.575, 10.139, 9.668], [5.485, 6.013, 21.515], [6.74, 2.511, 23.096], [8.248, 4.314, 18.251], [5.617, 2.672, 19.347], [8.208, 6.015, 21.701], [5.486, 2.512, 21.514], [5.448, 0.762, 23.471], [2.99, 7.656, 18.11], [5.446, 7.768, 23.47], [1.862, 2.443, 17.752], [4.395, 2.67, 17.668], [7.269, 9.888, 18.517], [0.193, 4.264, 23.462], [9.325, 7.764, 21.989], [4.39, 9.394, 17.872], [9.545, 7.858, 19.883], [2.65, 4.368, 15.858], [3.046, 0.742, 17.989], [1.099, 9.117, 15.911], [6.742, 9.51, 23.096], [4.662, 0.797, 19.689], [2.961, 2.514, 21.71], [5.489, 9.509, 21.513], [9.323, 4.264, 21.988], [0.194, 0.763, 23.463], [9.875, 9.29, 17.682], [8.21, 9.513, 21.702], [4.268, 4.183, 19.777], [10.404, 0.232, 15.326], [4.072, 7.766, 22.0], [6.776, 7.545, 19.367], [7.89, 7.762, 23.519], [2.635, 4.264, 23.522], [4.296, 7.7, 19.837], [5.447, 4.266, 23.471], [1.568, 4.281, 19.552], [7.888, 4.264, 23.515], [1.485, 9.512, 23.096], [9.556, 4.281, 19.89], [0.193, 7.763, 23.463], [4.122, 5.959, 17.882], [2.918, 7.849, 16.037], [5.601, 5.901, 19.328], [9.83, 3.065, 17.671], [0.473, 2.515, 19.345], [0.236, 6.008, 21.506], [6.858, 4.268, 19.825], [1.486, 6.011, 23.095], [6.742, 6.014, 23.096], [1.57, 7.718, 19.616], [1.724, 0.744, 19.574], [9.326, 6.121, 17.978], [9.324, 0.764, 21.99], [2.958, 9.516, 21.71], [2.634, 0.764, 23.525], [2.959, 6.015, 21.709], [0.233, 2.512, 21.508], [7.89, 0.762, 23.518], [4.074, 0.764, 22.002], [9.673, 0.821, 19.732], [8.285, 8.07, 18.111], [0.445, 9.552, 19.42], [5.636, 9.344, 19.429], [4.075, 4.266, 21.999], [1.824, 9.444, 17.858], [2.912, 4.25, 18.003], [7.043, 2.586, 17.841], [0.235, 9.509, 21.508], [8.206, 2.513, 21.702], [1.487, 2.513, 23.094], [2.633, 7.764, 23.524], [0.343, 6.068, 19.425], [0.234, 4.985, 16.025], [6.526, 5.315, 17.6], [8.326, 4.683, 15.92], [-0.042, 7.488, 15.597], [8.304, 6.849, 14.814], [2.806, 0.305, 16.052], [7.237, 10.444, 13.84], [6.088, 3.708, 15.914], [1.808, 9.033, 13.937], [1.56, 5.978, 17.741], [5.123, 1.327, 14.848], [7.344, 8.088, 16.351], [8.687, 0.875, 17.306], [4.926, 9.43, 15.552], [6.06, 6.444, 13.553], [3.432, 6.028, 14.281], [9.405, 1.303, 13.788], [2.738, 2.201, 14.655]]}, "run_times": ["melt and quench of 2 cells with the learned potential PET-MAD, 64 runs (162 atoms): 2,197 to 5,242 s each on 4 vCPUs (AMD EPYC, Intel Xeon).", "r²SCAN relaxation, 128 runs (162 atoms): 117 to 1,333 s each on 16 vCPUs (AMD EPYC, Intel Xeon).", "HSE06 single point, 4 runs (162 atoms): 443 to 691 s each on 16 vCPUs (AMD EPYC)."]}